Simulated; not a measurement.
{"formula": "VPd9In2", "space_group": "P4/mmm", "property": "orbital make-up of the electronic states", "method": {"name": "r²SCAN, with Löwdin's projections of the states", "program": "our DFT code", "known_error": "In our tests on 61 crystals, our DFT code and VASP agreed within 0.05 eV on a centre and 1 point on a share nine times in ten, but another choice of orbitals often changes a share by 10 to 60% of itself, and typically moves a centre by 0.1 eV, or by 0.3 for an early metal's d and 0.7 for a metal's p."}, "notes": ["Our DFT code projects the states on free atoms' orbitals, made orthogonal by Löwdin's method, and our own script averages over energy, so counts and shares are approximate.", "A shell's centre is the mean energy of the middle 80% of its filled states, over all its element's atoms, and its marks are the means around their 10% and 90% points. Its count includes its share of the bonds, so a formally empty shell has one too.", "Energies are from the Fermi level, and states are counted down to −12 eV, or −17 for V 3d, In 5s and In 5p. A shell may have gaps between its marks, so its centre is a mean and needn't be a level. Weight in a distant band can pull a mark far out, and the centre too.", "Densities of states are of both spins, and are converged to about 5%, except beside narrow peaks and in dips. Those at the Fermi level are averaged over about 0.1 eV, so beside a steep edge they take in its tail.", "The rest of the states lies in shells that aren't named, such as most elements' outer s, or in no orbital, as between the atoms. Most metals' empty p shells aren't projected on, so their neighbours' counts and shares take in part of that weight.", "These states are calculated without spin–orbit coupling, which would split In 5p.", "The remaining notes are on the crystal's structure and ground state.", "r²SCAN can give a metal moments that are too large, or that the real one lacks, and can choose the wrong order."], "values": {"filled_shells": {"V 3d": {"electrons_per_atom": 3.6, "centre_eV": -2.03, "lower_mark_eV": -4.6, "upper_mark_eV": -0.3}, "Pd 4d": {"electrons_per_atom": 9.3, "centre_eV": -2.72, "lower_mark_eV": -4.6, "upper_mark_eV": -0.9}, "In 5s": {"electrons_per_atom": 1.1, "centre_eV": -5.87, "lower_mark_eV": -7.9, "upper_mark_eV": -0.7}, "In 5p": {"electrons_per_atom": 1.9, "centre_eV": -3.69, "lower_mark_eV": -5.8, "upper_mark_eV": -1.2}}, "states_at_the_fermi_level_per_eV_per_atom": 0.63, "mean_states_per_eV_per_atom_in_ranges_from_the_fermi_level": {"−1.5 to 0 eV": 1.17, "−0.3 to 0 eV": 0.85, "0 to 0.3 eV": 0.44, "0 to 1.5 eV": 0.45}, "shares_at_the_fermi_level_percent": {"Pd 4d": 62, "V 3d": 22, "In 5p": 4, "In 5s": 3, "the rest": 9}, "states_at_the_fermi_level_per_eV_per_atom_of_its_element": {"V 3d": 1.62, "Pd 4d": 0.52, "In 5s": 0.13, "In 5p": 0.13}}, "structure": {"cell": {"a": 3.94, "c": 11.959}, "sites": [["V", "1a", 0, 0, 0], ["Pd", "1c", 0.5, 0.5, 0], ["Pd", "2e", 0, 0.5, 0.5], ["Pd", "2h", 0.5, 0.5, 0.3275], ["Pd", "4i", 0, 0.5, 0.156], ["In", "2g", 0, 0, 0.3316]], "relaxed_in": "r²SCAN", "starting_structure": "a calculated one from the Alexandria database"}, "ground_state": {"method": "r²SCAN", "program": "our DFT code", "energy_above_hull_meV_per_atom": 8, "magnetic_order": "antiferromagnetic"}, "notes_on_the_results": {"notes": ["Within 1.5 eV of the Fermi level the density of states, per eV and atom and averaged over about 0.1 eV, is highest (1.78) at the lower end of that range. Within 1.5 eV of the Fermi level it is lowest (0.32) at +1.15 eV."]}, "run_times": {"this_property": ["Our DFT code, r²SCAN single point with density of states, 2 runs (24 atoms, 12×12×12 k-mesh for the density of states, spin-polarised): 4.4 min (7×7×7 k-mesh) and 9.8 min (10×10×10 k-mesh) on 16 vCPUs (AMD EPYC).", "Our DFT code, r²SCAN single point with density of states (24 atoms, 10×10×10 k-mesh, 12×12×12 k-mesh for the density of states, spin-polarised): 20 min on 32 vCPUs (Intel Xeon).", "Together these used 14 vCPU-hours."]}}